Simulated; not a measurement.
{"formula": "YbB2C", "space_group": "P4_2/mbc", "property": "electric field gradients and quadrupole couplings", "method": {"name": "r²SCAN", "program": "dft", "known_error": "In our tests on 74 crystals, none a known magnet or with a U, 83 quadrupole couplings lay typically 10% from the measured ones, but small ones can be far off, and in four salts with nearly degenerate d orbitals Fe's Mössbauer splittings were mostly 1.6 to 3 times too large."}, "notes": ["The gradients are for atoms at rest. Vzz is the tensor's principal value of largest size. A coupling is the size of eQVzz/h, for the isotope's tabulated quadrupole moment Q (Stone, IAEA, INDC(NDS)-0833, 2021). A site's number counts its element's sites in the structure's order.", "Spin–orbit coupling is left out, which can move the gradients at and beside Yb. In our tests it moved some heavy elements' by next to nothing, and Bi's in Bi₂Se₃ by over half.", "The gradients are those of the magnetic state, whose order, uneven filling of the orbitals or slight distortion can give a site a gradient or an asymmetry that the structure's symmetry forbids. Where it makes a site's atoms differ, the largest is given. An NQR line leaves out the hyperfine field of that order, which would split it.", "The remaining notes are on the crystal's structure and ground state.", "A real form can lie above another if it is made at high pressure or temperature. DFT can also misrank two forms, as r²SCAN puts rutile above anatase, and hcp Co above bcc.", "r²SCAN binds trivalent Yb too weakly, by about 0.6 eV for each Yb atom beyond its usual error, and divalent YbCl₂ by 0.4, in our tests against measurement. It also puts Yb's filled 4f levels too high, which narrows the gap of a compound of divalent Yb or closes it."], "caution": "Some of these results are doubtful; see the notes after them.", "values": {"sites": {"Yb": {"Vzz_1e21_V_per_m2": null}, "B1": {"Vzz_1e21_V_per_m2": 1.23, "asymmetry": 0.09, "Vzz_axis": "along c", "isotope": "11B", "quadrupole_coupling_size_MHz": 1.21, "highest_NQR_line_MHz": 0.607}, "B2": {"Vzz_1e21_V_per_m2": 1.15, "asymmetry": 0.18, "Vzz_axis": "along c", "isotope": "11B", "quadrupole_coupling_size_MHz": 1.13, "highest_NQR_line_MHz": 0.566}, "C": {"Vzz_1e21_V_per_m2": 1.9, "asymmetry": 0.12}}}, "structure": {"cell": {"a": 6.74, "c": 7.372}, "sites": [["Yb", "8g", 0.1886, 0.6886, 0.25], ["B", "8h", 0.0343, 0.1504, 0], ["B", "8h", 0.0949, 0.4035, 0], ["C", "8h", 0.1781, 0.9585, 0]], "relaxed_in": "r²SCAN", "starting_structure": "a calculated one from the Materials Project"}, "ground_state": {"method": "r²SCAN", "program": "dft", "energy_above_hull_meV_per_atom": 13, "magnetic_order": "antiferromagnetic"}, "notes_on_the_results": {"notes": ["In 10²¹ V/m², Vzz comes out as −4.94 (asymmetry 0.02) at Yb. That isn't given as a value, since the f shell may be partly filled, and this calculation can't be relied on for which of its orbitals are filled.", "By Löwdin's projections, B1's p orbital along the axis of Vzz holds 0.75 electrons, and the two across it 0.79 each on average; B2's p orbital along the axis of Vzz holds 0.80 electrons, and the two across it 0.85 each on average. These counts move charge from anions to cations, so they compare only between sites with like neighbours, and to about 0.03 electron. In our tests an imbalance of under 0.2 electron followed the gradient poorly.", "At C, a coarser mesh of k-points may change the gradient by up to a quarter, or by 0.04 × 10²¹ V/m² where it is small.", "The remaining notes are on the crystal's structure and ground state.", "The crystal lies 13 meV per atom above another structure of this formula, one built by analogy with a form of LuB₂C, in space group Pbam.", "Only some starts reach its moments, and DFT often gives such a metal moments that the real one lacks, so this one's may not be real.", "Spin–orbit coupling takes the ground state's density of states at the Fermi level from 0.40 to 0.70 per eV per atom. So large a change may come from a sharp peak, and is then unreliable."]}, "run_times": {"this_property": ["r²SCAN single point with electric field gradients, 2 runs (32 atoms, spin-polarised): 76 s (150 k-points) and 3.1 min (288 k-points) on 16 vCPUs (AMD EPYC).", "r²SCAN single point (32 atoms, 256 k-points, spin-polarised): 3.0 min on 16 vCPUs (AMD EPYC).", "Together these used 2.0 vCPU-hours."]}}